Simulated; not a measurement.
{"formula": "Cs2CdGeS4", "space_group": "Fddd", "property": "relaxed structure and formation energy", "method": {"name": "r²SCAN+rVV10", "program": "dft"}, "notes": ["A learned potential took the relaxation's first steps, and DFT finished it. No distortion of lower symmetry was looked for, except any that an order of spins or orbitals brings, so the crystal may be unstable against one.", "The hull is built from a list of measured and predicted phases of these elements, in the same method. Most of those were relaxed by a learned potential and then loosely by DFT, which in a few left the potential's cell as it was.", "The formation energy is relative to bcc Cs, hcp Cd, diamond Ge and orthorhombic S₈.", "Our list of phases has no other structure of this formula, so none was compared.", "The gap in r²SCAN+rVV10 is typically 20 to 30% too narrow, by our tests."], "values": {"formation_energy_eV_per_atom": -1.025, "energy_above_hull_meV_per_atom": 43, "cohesive_energy_eV_per_atom": 3.43, "band_gap_eV": 2.94, "gap_is_direct": false, "least_direct_gap_eV": 3.09, "density_g_per_cm3": 3.78, "volume_Å3_per_atom": 31.83, "magnetic_order": "none", "dimensions_of_bonding": 3, "is_polar": false, "nearest_neighbours_Å": {"Ge–S": 2.23, "Cd–S": 2.53, "Cs–S": 3.59}, "neighbours": {"Cs": "8 S at 3.59 to 3.96 Å [2 more S at 4.66 Å]", "Cd": "4 S at 2.53 Å [CdS₄ tetrahedron, angles 90 to 120°]", "Ge": "4 S at 2.23 Å [GeS₄ tetrahedron]", "S": "1 Ge at 2.23 Å, 1 Cd at 2.53 Å (Ge–S–Cd 81°) and 4 Cs at 3.59 to 3.96 Å"}, "shortest_distances_of_other_pairs_Å": {"Cd–Ge": 3.11}, "lowest_mixture_of_other_formulas": [{"formula": "Cs2GeS3", "space_group": "C2/m", "share_of_atoms": 0.75, "formation_energy_eV_per_atom": -1.163, "structure_is_by_analogy": true}, {"formula": "CdS", "space_group": "P6_3mc", "share_of_atoms": 0.25, "formation_energy_eV_per_atom": -0.786, "structure_is_from": "the Materials Project"}], "energy_above_that_mixture_meV_per_atom": 43}, "structure": {"origin_choice": 2, "cell": {"a": 6.219, "b": 13.384, "c": 24.472}, "sites": [["Cs", "16g", 0.125, 0.125, 0.3019], ["Cd", "8a", 0.125, 0.125, 0.125], ["Ge", "8b", 0.125, 0.125, 0.625], ["S", "32h", 0.0885, 0.2796, 0.8235]], "relaxed_in": "r²SCAN+rVV10", "before_relaxation": {"source": "a calculated one from the Alexandria database", "space_group": "Fddd", "origin_choice": 2, "cell": {"a": 6.31, "b": 14.177, "c": 24.943}, "sites": [["Cs", "16g", 0.125, 0.125, 0.3037], ["Cd", "8a", 0.125, 0.125, 0.125], ["Ge", "8b", 0.125, 0.125, 0.625], ["S", "32h", 0.088, 0.2828, 0.8249]]}}, "notes_on_the_results": {"notes": ["Through its 4 S, Cd shares edges with 2 Ge. Through its 4 S, Ge shares edges with 2 Cd. That count leaves out Cs.", "No moments survive from a start with parallel spins.", "The band gap is indirect, from a point near k = (0.58, 0, 0) to Γ. The least direct gap lies at Γ. Here k is in the reciprocal axes of the conventional cell."], "on_the_method": {"known_error": "On compounds with a large volume per atom in our tests, it missed measured formation enthalpies by 0.06 eV per atom and volumes by 1.7% on average. Its competing phases and elements may have used any of our builds. Put on one zero, their energies agreed within 0.13 meV per atom in nine of ten, but about one magnetic run in fifty ended in another state."}}, "run_times": {"relaxation_and_ground_state": ["The learned potential PET-MAD, first guess at the structure, which DFT may not use (16 atoms): 11 s on 4 vCPUs (Intel Xeon).", "r²SCAN+rVV10 single point (16 atoms, 20 k-points, spin-polarised): 32 s on 4 vCPUs (Intel Xeon).", "r²SCAN+rVV10 single point (16 atoms, 80 k-points): 8 s on 16 vCPUs (Intel Xeon).", "r²SCAN+rVV10 relaxation (16 atoms, 20 k-points, 6 steps): 11 s on 16 vCPUs (Intel Xeon).", "r²SCAN+rVV10 single point with band energies (16 atoms, 20 k-points, bands at 45 k-points): 14 s on 16 vCPUs (Intel Xeon).", "r²SCAN+rVV10 single point with band energies (16 atoms, 20 k-points, bands at 11 k-points): 17 s on 4 vCPUs (Intel Xeon).", "Together these used 13 vCPU-minutes."]}}